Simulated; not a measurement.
{"formula": "Ti2Cu2Ga", "space_group": "P4/mbm", "property": "magnetic ground state among collinear orders", "method": {"name": "r²SCAN", "program": "dft", "known_error": "On metals with no moment on V to Ni or in an f shell in our tests, it told rightly whether a magnet has a net moment or is an antiferromagnet in 4 of 7, gave moments to 7 of 18 that have no magnetic order, and made weak magnets' moments several times too large. Its competing phases and elements may have used any of our builds. Put on one zero, their energies agreed within 0.13 meV per atom in nine of ten, but about one magnetic run in fifty ended in another state."}, "notes": ["The moments are spins alone, and a site's is that within a sphere whose radius is about 0.4 of its atom's shortest bond."], "caution": "Some of these results are doubtful; see the notes after them.", "values": {"magnetic_order": "antiferromagnetic", "kind_of_order_is_decided_in_this_method": true, "net_moment_μB_per_formula_unit": 0.0, "site_moments_μB": {"Ti": [0.32, -0.32]}, "list_of_orders": [{"order": "the ground state's order (spins opposed in all of the Ti–Ti pairs at 3.21 Å, half at 3.46 Å and all at 4.90 Å)", "energy_meV_per_magnetic_atom": -2.6}, {"order": "spins opposed in all of the Ti–Ti pairs at 3.21 Å and all at 4.90 Å (0.3 μB on only half of the Ti)", "energy_meV_per_magnetic_atom": -2.0}, {"order": "spins opposed in all of the Ti–Ti pairs at 3.21 Å, half at 3.46 Å and none at 4.90 Å (0.2 μB on Ti)", "energy_meV_per_magnetic_atom": -1.7}, {"order": "no moments", "energy_meV_per_magnetic_atom": 0}]}, "structure": {"cell": {"a": 6.718, "c": 3.205}, "sites": [["Ti", "4g", 0.1715, 0.6715, 0], ["Cu", "4h", 0.3737, 0.8737, 0.5], ["Ga", "2b", 0, 0, 0.5]], "relaxed_in": "r²SCAN", "starting_structure": "a calculated one from the Alexandria database"}, "ground_state": {"method": "r²SCAN", "program": "dft", "energy_above_hull_meV_per_atom": 93}, "notes_on_the_results": {"notes": ["By their coarse meshes of k-points, the list's energies can be several meV off.", "Spins are parallel out to 3.20 Å, and opposed in all of the Ti–Ti pairs at 3.26 Å and in half at 3.52 Å. The spins form alternating (100) layers, 1.1 to 2.3 Å apart. Only some starts reach its moments, and DFT often gives such a metal moments that the real one lacks, so this one's may not be real.", "This is the lowest state found from 13 collinear starts. The list's distances and energies, per Ti, are from rougher runs with fewer k-points, on the structure relaxed from parallel spins. With the two compared states relaxed and with the full k-points, this state lies 7.0 meV per Ti below the state without moments."]}}